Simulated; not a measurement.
{"formula": "Ca2Nb2O7", "space_group": "P-1", "property": "phonon spectrum", "method": {"name": "harmonic phonons by finite displacements in r²SCAN", "program": "The DFT code for the forces and phonopy 4.13 for the interpolation, with our own scripts for the force constants and sums", "known_error": "In our tests of r²SCAN on insulators without moments, the highest optical frequency at Γ, without any longitudinal shift, was typically 1.3% from the measured one (91 crystals) and the entropy at 298 K 1.2% (62), with nine in ten within about 6 and 4%, but one soft polar mode was 30% too low."}, "notes": ["The force constants are from frozen waves at 8 distinct wavevectors, on a superlattice that is at least 13 Å across.", "The LO–TO splitting is from Born charges and ε∞ found by perturbation theory with r²SCAN.", "The optical frequencies at Γ are without the shift of the longitudinal modes.", "The sums over the modes are given whether or not the crystal survives to each temperature, and leave out anharmonicity and thermal expansion.", "An instability between the calculated wavevectors could be missed, as could a weak one to a uniform strain.", "The Debye temperature is that of a Debye spectrum with the same mean frequency, and can lie far from the usual one, which rests on the sound waves.", "The dispersion's lines are in the reciprocal axes of the conventional cell, and run from Γ up to the wave that doubles the primitive cell. A point with * is interpolated, which is least sure for the lowest branches, and can make a real mode imaginary. At ζ = 0 the longitudinal modes have their shift for that direction.", "Wavevectors q are in the reciprocal axes of the conventional cell.", "The remaining notes are on the crystal's structure and ground state.", "In a wide-gap oxide of Ti, V, Nb, Ta, Mo or W, the gap in r²SCAN is typically 0 to 15% below the measured edge of absorption, by our tests."], "structure": {"cell": {"a": 6.922, "b": 7.282, "c": 7.302, "alpha": 82.17, "beta": 80, "gamma": 64.12}, "sites": [["Ca", "2i", 0.2417, 0.3467, 0.3411], ["Ca", "2i", 0.252, 0.743, 0.9678], ["Nb", "2i", 0.2342, 0.8429, 0.453], ["Nb", "2i", 0.2898, 0.2426, 0.839], ["O", "2i", 0.0494, 0.14, 0.4248], ["O", "2i", 0.1325, 0.1065, 0.9638], ["O", "2i", 0.1338, 0.4245, 0.6647], ["O", "2i", 0.2769, 0.6627, 0.2838], ["O", "2i", 0.3421, 0.3789, 0.0114], ["O", "2i", 0.3853, 0.7445, 0.6529], ["O", "2i", 0.4521, 0.9438, 0.2898]], "relaxed_in": "r²SCAN", "starting_structure": "a guess, made by putting other elements into another crystal's structure, and relaxing or resizing it with learned potentials"}, "values": {"has_imaginary_modes": false, "highest_frequency_cm-1": 891, "optical_frequencies_at_gamma_cm-1": [75, 76, 97, 103, 112, 115, 132, 134, 135, 146, 146, 162, 165, 172, 173, 180, 181, 187, 199, 212, 214, 219, 227, 231, 241, 243, 248, 260, 263, 273, 278, 280, 293, 304, 308, 310, 327, 343, 346, 352, 355, 365, 370, 382, 403, 440, 452, 537, 550, 605, 678, 693, 695, 715, 727, 745, 747, 800, 805, 839, 849, 862, 867], "highest_longitudinal_frequency_at_gamma_cm-1": 891, "frequencies_at_zone_boundary_cm-1": {"q = (0, 0, 1/2)": [49, 50, 58, 78, 98, 99, 110, 117, 118, 125, 138, 140, 152, 153, 155, 164, 168, 179, 191, 200, 202, 203, 211, 212, 227, 230, 237, 237, 239, 247, 255, 255, 269, 284, 288, 293, 303, 304, 325, 330, 336, 344, 346, 356, 365, 373, 386, 406, 445, 450, 537, 572, 603, 683, 693, 705, 712, 726, 764, 777, 814, 839, 852, 855, 869, 876], "q = (0, 1/2, 0)": [53, 58, 77, 89, 96, 104, 115, 120, 124, 126, 139, 144, 145, 149, 152, 155, 159, 173, 175, 189, 194, 199, 199, 211, 223, 224, 241, 242, 242, 262, 265, 266, 274, 283, 290, 293, 306, 306, 315, 327, 339, 340, 354, 357, 365, 376, 398, 402, 434, 448, 540, 545, 650, 680, 692, 694, 715, 746, 752, 786, 795, 805, 855, 857, 865, 870], "q = (1/2, 0, 0)": [59, 63, 67, 82, 86, 88, 97, 110, 113, 119, 126, 134, 145, 147, 154, 159, 173, 175, 179, 191, 201, 204, 212, 214, 226, 230, 230, 239, 243, 251, 251, 263, 274, 278, 283, 293, 303, 321, 329, 334, 344, 344, 353, 361, 367, 367, 395, 408, 443, 452, 543, 565, 617, 677, 690, 694, 747, 753, 756, 780, 789, 811, 848, 859, 860, 871], "q = (1/2, 0, 1/2)": [61, 79, 88, 91, 94, 96, 109, 111, 114, 124, 133, 141, 145, 164, 166, 168, 176, 178, 179, 190, 195, 206, 210, 211, 215, 229, 229, 234, 242, 253, 266, 268, 274, 278, 288, 292, 312, 318, 320, 325, 339, 346, 346, 351, 360, 373, 390, 404, 433, 459, 541, 552, 623, 671, 688, 710, 711, 749, 764, 775, 801, 833, 845, 857, 858, 884], "q = (1/2, 1/2, 0)": [63, 68, 79, 86, 103, 105, 110, 111, 121, 126, 129, 138, 142, 145, 147, 159, 164, 171, 179, 185, 191, 203, 209, 220, 226, 230, 232, 234, 251, 251, 261, 268, 280, 285, 287, 298, 301, 309, 324, 331, 334, 345, 347, 359, 373, 384, 395, 409, 439, 455, 538, 574, 597, 675, 699, 700, 721, 737, 753, 769, 808, 822, 844, 859, 861, 876], "q = (0, 1/2, 1/2)": [77, 83, 93, 98, 104, 108, 114, 121, 127, 132, 136, 137, 144, 147, 152, 159, 170, 174, 177, 186, 200, 205, 208, 213, 214, 220, 225, 234, 250, 253, 264, 266, 278, 283, 289, 303, 306, 316, 317, 335, 336, 340, 351, 365, 369, 380, 384, 388, 441, 444, 540, 546, 616, 677, 699, 715, 715, 725, 743, 783, 824, 833, 849, 854, 866, 869], "q = (1/2, 1/2, 1/2)": [77, 77, 88, 91, 98, 104, 111, 118, 124, 134, 142, 144, 147, 148, 161, 164, 172, 178, 181, 188, 201, 206, 210, 218, 224, 225, 229, 235, 240, 248, 258, 258, 264, 278, 288, 289, 302, 321, 322, 333, 341, 350, 364, 366, 368, 378, 389, 397, 430, 468, 540, 556, 596, 688, 698, 700, 705, 733, 744, 765, 813, 840, 846, 854, 868, 883]}, "dispersion_cm-1": {"(ζ, 0, 0)": {"ζ = 0": [0, 0, 0, 75, 76, 97, 103, 112, 115, 132, 135, 138, 146, 146, 163, 165, 173, 173, 180, 187, 187, 199, 212, 214, 227, 227, 231, 241, 248, 250, 260, 270, 273, 279, 287, 293, 305, 308, 327, 341, 343, 346, 352, 356, 365, 374, 390, 403, 452, 452, 537, 581, 669, 678, 693, 711, 727, 744, 747, 761, 800, 805, 849, 862, 867, 867], "ζ = 1/4*": [34, 38, 70, 82, 87, 94, 100, 108, 116, 120, 126, 128, 142, 147, 151, 165, 169, 176, 179, 186, 199, 205, 215, 218, 225, 227, 235, 238, 245, 253, 259, 263, 272, 278, 281, 298, 306, 309, 327, 337, 345, 348, 351, 355, 365, 375, 391, 405, 447, 453, 538, 576, 640, 677, 690, 698, 744, 749, 751, 772, 794, 809, 848, 861, 862, 871], "ζ = 1/2": [59, 63, 67, 82, 86, 88, 97, 110, 113, 119, 126, 134, 145, 147, 154, 159, 173, 175, 179, 191, 201, 204, 212, 214, 226, 230, 230, 239, 243, 251, 251, 263, 274, 278, 283, 293, 303, 321, 329, 334, 344, 344, 353, 361, 367, 367, 395, 408, 443, 452, 543, 565, 617, 677, 690, 694, 747, 753, 756, 780, 789, 811, 848, 859, 860, 871]}, "(0, ζ, 0)": {"ζ = 0": [0, 0, 0, 75, 76, 97, 103, 112, 115, 132, 135, 135, 146, 146, 162, 165, 173, 180, 180, 185, 190, 199, 214, 219, 226, 227, 231, 243, 247, 248, 260, 271, 273, 278, 286, 293, 305, 308, 319, 327, 346, 347, 352, 359, 365, 372, 384, 403, 446, 452, 537, 552, 653, 678, 693, 703, 724, 727, 747, 779, 805, 806, 849, 862, 867, 867], "ζ = 1/4*": [30, 43, 69, 76, 85, 105, 107, 112, 117, 128, 132, 139, 141, 148, 158, 165, 170, 175, 180, 182, 189, 202, 213, 219, 221, 226, 230, 241, 248, 256, 264, 267, 271, 284, 286, 293, 306, 311, 314, 325, 340, 345, 355, 362, 365, 373, 387, 404, 441, 450, 538, 549, 652, 679, 692, 698, 716, 741, 749, 781, 801, 806, 852, 860, 866, 869], "ζ = 1/2": [53, 58, 77, 89, 96, 104, 115, 120, 124, 126, 139, 144, 145, 149, 152, 155, 159, 173, 175, 189, 194, 199, 199, 211, 223, 224, 241, 242, 242, 262, 265, 266, 274, 283, 290, 293, 306, 306, 315, 327, 339, 340, 354, 357, 365, 376, 398, 402, 434, 448, 540, 545, 650, 680, 692, 694, 715, 746, 752, 786, 795, 805, 855, 857, 865, 870]}, "(0, 0, ζ)": {"ζ = 0": [0, 0, 0, 75, 76, 97, 103, 112, 115, 132, 134, 135, 146, 147, 162, 165, 172, 173, 180, 181, 195, 199, 213, 214, 221, 227, 231, 242, 248, 250, 260, 265, 273, 278, 282, 293, 305, 308, 327, 335, 346, 349, 352, 356, 365, 382, 398, 403, 440, 452, 537, 571, 607, 678, 693, 709, 720, 727, 747, 785, 805, 836, 844, 862, 867, 879], "ζ = 1/4*": [26, 33, 63, 75, 88, 98, 105, 112, 116, 127, 132, 141, 144, 157, 160, 162, 169, 176, 180, 189, 200, 203, 208, 221, 225, 225, 230, 238, 244, 249, 260, 263, 270, 277, 284, 297, 302, 308, 325, 331, 343, 346, 349, 356, 364, 377, 392, 405, 442, 452, 537, 572, 605, 680, 693, 708, 714, 727, 756, 780, 810, 839, 846, 860, 867, 878], "ζ = 1/2": [49, 50, 58, 78, 98, 99, 110, 117, 118, 125, 138, 140, 152, 153, 155, 164, 168, 179, 191, 200, 202, 203, 211, 212, 227, 230, 237, 237, 239, 247, 255, 255, 269, 284, 288, 293, 303, 304, 325, 330, 336, 344, 346, 356, 365, 373, 386, 406, 445, 450, 537, 572, 603, 683, 693, 705, 712, 726, 764, 777, 814, 839, 852, 855, 869, 876]}}, "density_of_states": {"bin_width_cm-1": 50, "percent_of_modes": [1, 7, 13, 11, 12, 11, 9, 8, 3, 1, 2, 2, 1, 3, 4, 3, 4, 5]}, "mean_frequency_cm-1": 354, "mean_frequency_by_element_cm-1": {"Ca": 203, "Nb": 272, "O": 421}, "debye_temperature_of_the_mean_frequency_K": 680, "widest_gap_cm-1": 67, "branch_groups": [{"branches": 48, "range_cm-1": [0, 409], "kinetic_energy_percent": {"O": 55, "Ca": 25, "Nb": 20}}, {"branches": 2, "range_cm-1": [430, 468], "kinetic_energy_percent": {"O": 92}}, {"branches": 16, "range_cm-1": [535, 891], "kinetic_energy_percent": {"O": 86, "Nb": 13}}], "zero_point_energy_meV_per_atom": 65.9, "vibrational_free_energy_meV_per_atom": {"50 K": 66, "100 K": 64, "200 K": 54, "298 K": 36, "600 K": -56, "1000 K": -232}, "vibrational_entropy_J_per_K_mol_atoms": {"50 K": 1.4, "100 K": 5.5, "200 K": 14.1, "298 K": 21.1, "600 K": 36.0, "1000 K": 48.1}, "isochoric_heat_capacity_J_per_K_mol_atoms": {"50 K": 3.3, "100 K": 9.0, "200 K": 15.7, "298 K": 19.1, "600 K": 23.0, "1000 K": 24.2}, "isochoric_specific_heat_at_298_K_J_per_g_K": 0.557, "mean_on_site_force_constant_N_per_m": {"Ca": 112, "Nb": 702, "O": 225}, "rms_displacement_along_one_axis_at_298_K_Å": {"Ca": 0.092, "Nb": 0.076, "O": 0.106}, "rms_displacement_along_one_axis_at_0_K_Å": {"Ca": 0.05, "Nb": 0.035, "O": 0.062}, "rms_displacement_by_axis_at_298_K_Å": {"Ca": {"a": 0.093, "b": 0.095, "c": 0.091}, "Nb": {"a": 0.076, "b": 0.078, "c": 0.077}, "O": {"a": 0.105, "b": 0.104, "c": 0.113}}}, "measured": ["Measured on Ca2Nb2O7 (phase not stated): heat capacity 218.1 J/(mol K), or 19.83 J/(K·mol of atoms) (298.15 K).", "Measured on Ca2Nb2O7 (phase not stated): heat capacity 218.1 J/(mol K) (298.15 K).", "Measured on Ca2Nb2O7 (phase not stated): standard entropy 212.4 J/(mol K) (298.15 K, low-temperature heat capacity).", "Measured on Ca2Nb2O7 (P21): standard entropy 212.4 J/(mol K) (298.15 K, relaxation calorimetry)."], "ground_state": {"method": "r²SCAN", "program": "dft", "energy_above_hull_meV_per_atom": 62, "magnetic_order": "none"}, "notes_on_the_results": {"notes": ["The zone's boundary is listed only where a wave doubles the cell. The softest mode there has 50% of its kinetic energy on Nb, 31% on O and 20% on Ca.", "The remaining notes are on the crystal's structure and ground state.", "The crystal lies 62 meV per atom above another structure of this formula, in space group Pna2_1."]}, "run_times": {"this_property": ["r²SCAN single point, 298 runs: from 7 s (22 atoms, 4×4×4 k-mesh) to 80 s (44 atoms, 32 k-points) on 16 vCPUs, summing to 2.0 h.", "r²SCAN DFPT permittivity and Born charges with their ground state (22 atoms, 36 k-points, further k-points of its own for the field's response): 13 s on 16 vCPUs (AMD EPYC).", "phonopy, phonon spectrum and thermal properties from given force constants (22 atoms): 10 s on 4 vCPUs (AMD EPYC).", "phonopy, phonon density of states from given force constants (22 atoms): 4 s on 4 vCPUs (AMD EPYC).", "phonopy, phonon dispersion from given force constants (22 atoms): 2 s on 4 vCPUs (AMD EPYC).", "Together these used 33 vCPU-hours."]}}